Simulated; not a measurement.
{"formula": "FeIrO4", "space_group": "P2/c", "property": "electric field gradients and quadrupole couplings", "method": {"name": "r²SCAN+U (U = 2.5 eV on Fe)", "program": "dft", "known_error": "These runs use the DFT code's usual PAW data, as the ground state did."}, "notes": ["The gradients are for atoms at rest. Vzz is the tensor's principal value of largest size. A coupling is the size of eQVzz/h, for the isotope's tabulated quadrupole moment Q (Stone, IAEA, INDC(NDS)-0833, 2021). A site's number counts its element's sites in the structure's order.", "Spin–orbit coupling is left out, which can move the gradients at and beside Ir. In our tests it moved some heavy elements' by next to nothing, and Bi's in Bi₂Se₃ by over half.", "The gradients are those of the magnetic state, whose order, uneven filling of the orbitals or slight distortion can give a site a gradient or an asymmetry that the structure's symmetry forbids. Where it makes a site's atoms differ, the largest is given. An NQR line leaves out the hyperfine field of that order, which would split it.", "The gradient at Ir depends on how its open d shell is filled, which spin–orbit coupling, left out here, can change. In our tests on four salts of Fe with nearly degenerate d orbitals, the splittings were mostly 1.6 to 3 times too large.", "The remaining notes are on the crystal's structure and ground state.", "The magnetic orders were compared without spin–orbit coupling, which is strong on Ir, and can change which is lowest.", "r²SCAN+U can choose the wrong magnetic order, or give one to a crystal that really has none."], "caution": "Some of these results are doubtful; see the notes after them.", "structure": {"cell": {"a": 4.417, "b": 5.582, "c": 5.087, "beta": 91.49}, "sites": [["Fe", "2e", 0, 0.1484, 0.25], ["Ir", "2f", 0.5, 0.6513, 0.25], ["O", "4g", 0.2361, 0.1185, 0.5851], ["O", "4g", 0.2702, 0.388, 0.0751]], "relaxed_in": "r²SCAN+U (U = 2.5 eV on Fe)", "starting_structure": "a calculated one from the Open Quantum Materials Database"}, "values": {"sites": {"Fe": {"Vzz_1e21_V_per_m2": -1.58, "asymmetry": 0.76}, "Ir": {"Vzz_1e21_V_per_m2": 7.98, "asymmetry": 0.91, "Vzz_axis": "at 50° to its shortest bond (to O)", "isotope": "191Ir", "quadrupole_coupling_size_MHz": 158, "highest_NQR_line_MHz": 89.0}, "O1": {"Vzz_1e21_V_per_m2": 6.86, "asymmetry": 0.98, "isotope": "17O", "quadrupole_coupling_size_MHz": 4.25, "highest_NQR_line_MHz": 1.13}, "O2": {"Vzz_1e21_V_per_m2": -8.57, "asymmetry": 0.28, "isotope": "17O", "quadrupole_coupling_size_MHz": 5.3, "highest_NQR_line_MHz": 1.57}}}, "ground_state": {"method": "r²SCAN+U", "program": "dft", "energy_above_hull_meV_per_atom": 56, "magnetic_order": "ferrimagnetic"}, "notes_on_the_results": {"notes": ["By Löwdin's projections in the DFT code, Ir's d orbitals hold 6.79 electrons, and dxy + dx²−y² − (dxz + dyz)/2 − dz² is +0.04, with z along the axis of Vzz. These counts move charge from anions to cations, so they compare only between sites with like neighbours, and to about 0.03 electron. A positive imbalance makes Vzz more positive, but uneven p orbitals, which aren't counted, often outweigh it.", "The gradient at Ir is less sure than the known error says.", "At Fe, O1 and O2, a coarser mesh of k-points may change the gradient by up to a quarter, or by 0.04 × 10²¹ V/m² where it is small.", "Where the asymmetry is near 1, Vzz's sign and axis say little.", "The remaining notes are on the crystal's structure and ground state.", "Another structure of this formula, one from Alexandria in space group I4_1md, lies 48 meV per atom below the crystal.", "The electrons with a U may settle in several states, and this is the lowest that a search found in this cell.", "The crystal comes out as a metal with its U, which suits insulators: a U favours moments, and an order of charges or orbitals that would open a gap can be missed."]}, "run_times": {"this_property": ["r²SCAN+U single point with electric field gradients (12 atoms, 1,440 k-points, spin-polarised): 2.1 min on 16 vCPUs (Intel Xeon).", "r²SCAN+U single point with electric field gradients on a coarser k-mesh as a check (12 atoms, 672 k-points, spin-polarised): 4.9 min on 4 vCPUs (Intel Xeon).", "r²SCAN+U single point (12 atoms, 672 k-points, spin-polarised): 55 s on 16 vCPUs (AMD EPYC).", "Together these used 67 vCPU-minutes."]}}